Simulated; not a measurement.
{"formula": "C6H10O5", "space_group": "C2", "property": "electric field gradients and quadrupole couplings", "method": {"name": "r²SCAN+rVV10", "program": "dft", "known_error": "In our tests on 74 crystals, 83 quadrupole couplings of various elements lay typically 10% from the measured ones, and within 25% four times in five, though small ones can be far off."}, "notes": ["The gradients are for atoms at rest. Vzz is the tensor's principal value of largest size. A coupling is the size of eQVzz/h, for the isotope's tabulated quadrupole moment Q (Stone, IAEA, INDC(NDS)-0833, 2021). A site's number counts its element's sites in the structure's order.", "Our tests had no ²H. Where water or a CH₃, NH₃ or NH₄ group turns, a measured coupling is an average, and can be far smaller.", "The remaining notes are on the crystal's structure and ground state.", "In a crystal of molecules, the gap in r²SCAN+rVV10 was typically 35 to 45% narrower than by G₀W₀ in our tests."], "caution": "Some of these results are doubtful; see the notes after them.", "values": {"sites": {"C1": {"Vzz_1e21_V_per_m2": 3.94, "asymmetry": 0.26}, "C2": {"Vzz_1e21_V_per_m2": 3.37, "asymmetry": 0.36}, "C3": {"Vzz_1e21_V_per_m2": 3.47, "asymmetry": 0.42}, "C4": {"Vzz_1e21_V_per_m2": 0.98, "asymmetry": 0.3}, "C5": {"Vzz_1e21_V_per_m2": 5.04, "asymmetry": 0.27}, "C6": {"Vzz_1e21_V_per_m2": -3.82, "asymmetry": 0.9}, "H1": {"Vzz_1e21_V_per_m2": 3.09, "asymmetry": 0.16, "isotope": "2H", "quadrupole_coupling_size_MHz": 0.213, "highest_NQR_line_MHz": 0.169}, "H2": {"Vzz_1e21_V_per_m2": 3.07, "asymmetry": 0.16, "isotope": "2H", "quadrupole_coupling_size_MHz": 0.212, "highest_NQR_line_MHz": 0.167}, "H3": {"Vzz_1e21_V_per_m2": 3.09, "asymmetry": 0.17, "isotope": "2H", "quadrupole_coupling_size_MHz": 0.214, "highest_NQR_line_MHz": 0.169}, "H4": {"Vzz_1e21_V_per_m2": 2.79, "asymmetry": 0.04, "isotope": "2H", "quadrupole_coupling_size_MHz": 0.193, "highest_NQR_line_MHz": 0.146}, "H5": {"Vzz_1e21_V_per_m2": 2.57, "asymmetry": 0.07, "isotope": "2H", "quadrupole_coupling_size_MHz": 0.177, "highest_NQR_line_MHz": 0.136}, "H6": {"Vzz_1e21_V_per_m2": 2.84, "asymmetry": 0.05, "isotope": "2H", "quadrupole_coupling_size_MHz": 0.196, "highest_NQR_line_MHz": 0.149}, "H7": {"Vzz_1e21_V_per_m2": 2.65, "asymmetry": 0.08, "isotope": "2H", "quadrupole_coupling_size_MHz": 0.183, "highest_NQR_line_MHz": 0.141}, "H8": {"Vzz_1e21_V_per_m2": 2.61, "asymmetry": 0.08, "isotope": "2H", "quadrupole_coupling_size_MHz": 0.18, "highest_NQR_line_MHz": 0.139}, "H9": {"Vzz_1e21_V_per_m2": 2.82, "asymmetry": 0.03, "isotope": "2H", "quadrupole_coupling_size_MHz": 0.195, "highest_NQR_line_MHz": 0.148}, "H10": {"Vzz_1e21_V_per_m2": 2.57, "asymmetry": 0.09, "isotope": "2H", "quadrupole_coupling_size_MHz": 0.178, "highest_NQR_line_MHz": 0.137}, "O1": {"Vzz_1e21_V_per_m2": 15.8, "asymmetry": 0.94, "Vzz_axis": "at 46° to the line to its nearest atom, an H", "isotope": "17O", "quadrupole_coupling_size_MHz": 9.79, "highest_NQR_line_MHz": 2.61}, "O2": {"Vzz_1e21_V_per_m2": -15.4, "asymmetry": 0.99, "isotope": "17O", "quadrupole_coupling_size_MHz": 9.51, "highest_NQR_line_MHz": 2.52}, "O3": {"Vzz_1e21_V_per_m2": -16.3, "asymmetry": 0.92, "Vzz_axis": "at 87° to the line to its nearest atom, an H", "isotope": "17O", "quadrupole_coupling_size_MHz": 10.1, "highest_NQR_line_MHz": 2.71}, "O4": {"Vzz_1e21_V_per_m2": 14.2, "asymmetry": 0.43, "Vzz_axis": "at 35° to its shortest bond (to C)", "isotope": "17O", "quadrupole_coupling_size_MHz": 8.81, "highest_NQR_line_MHz": 2.55}, "O5": {"Vzz_1e21_V_per_m2": -14.3, "asymmetry": 0.03, "Vzz_axis": "at 89° to its shortest bond (to C)", "isotope": "17O", "quadrupole_coupling_size_MHz": 8.87, "highest_NQR_line_MHz": 2.66}}}, "structure": {"cell": {"a": 18.369, "b": 5.727, "c": 6.3, "beta": 92.66}, "sites": [["C", "4c", 0.1117, 0, 0.1983], ["C", "4c", 0.1256, 0.6581, 0.6285], ["C", "4c", 0.1267, 0.6012, 0.3905], ["C", "4c", 0.1304, 0.4492, 0.7739], ["C", "4c", 0.1624, 0.8157, 0.2905], ["C", "4c", 0.1908, 0.8244, 0.6549], ["H", "4c", 0.0197, 0.643, 0.314], ["H", "4c", 0.057, 0.9208, 0.5805], ["H", "4c", 0.0541, 0.2461, 0.3326], ["H", "4c", 0.0825, 0.3387, 0.745], ["H", "4c", 0.0815, 0.9257, 0.0601], ["H", "4c", 0.1318, 0.5062, 0.939], ["H", "4c", 0.1446, 0.1451, 0.143], ["H", "4c", 0.164, 0.4548, 0.3737], ["H", "4c", 0.179, 0.3462, 0.7471], ["H", "4c", 0.1994, 0.7637, 0.1687], ["O", "4c", 0.0598, 0.5321, 0.292], ["O", "4c", 0.0624, 0.788, 0.68], ["O", "4c", 0.0632, 0.0779, 0.3538], ["O", "4c", 0.2075, 0.914, 0.4655], ["O", "4c", 0.2233, 0.8821, 0.8172]], "relaxed_in": "r²SCAN+rVV10", "starting_structure": "a measured one from the Crystallography Open Database"}, "ground_state": {"method": "r²SCAN+rVV10", "program": "dft", "energy_above_hull_meV_per_atom": 200, "magnetic_order": "none"}, "notes_on_the_results": {"notes": ["By Löwdin's projections, O1's p orbital along the axis of Vzz holds 1.33 electrons, and the two across it 1.78 each on average; O2's p orbital along the axis of Vzz holds 1.89 electrons, and the two across it 1.49 each on average; O3's p orbital along the axis of Vzz holds 1.93 electrons, and the two across it 1.50 each on average. These counts move charge from anions to cations, so they compare only between sites with like neighbours, and to about 0.03 electron. In our tests such counts followed large changes of a gradient, but not always those of about 10%.", "Where the asymmetry is near 1, Vzz's sign and axis say little."]}, "run_times": {"this_property": ["r²SCAN+rVV10 single point with electric field gradients (42 atoms, 120 k-points): 28 s on 16 vCPUs (Intel Xeon).", "r²SCAN+rVV10 single point (42 atoms, 120 k-points): 15 s on 16 vCPUs (AMD EPYC).", "Together these used 11 vCPU-minutes."]}}